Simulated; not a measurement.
{"formula": "Co4CuAl5", "space_group": "P4/mmm", "property": "electron–phonon coupling and superconductivity", "method": {"name": "An attempt at harmonic phonons and their coupling to the electrons by linear response in r²SCAN, without spin–orbit coupling, and then at the isotropic Eliashberg equations, with an assumed μ* of 0.13, the conventional value (arXiv:cond-mat/9604124), which we take at the phonons' root mean square energy", "program": "dft", "known_error": "In our tests on 39 superconductors it gave 0.3 to 5.5 times the measured transition temperature, and typically 1.3 times, on 20 its λ was typically 1.5 times the value inferred from experiment, and a few metals that hardly superconduct, or don't, got transitions of up to 12 K."}, "notes": ["With an eighth of the points on the mesh for the Fermi surface, λ comes out within 1%. The full mesh's density of states is within 3% of the converged one. The phonons' own mesh wasn't refined. At q = (0, 0, 0.5), q = (0.5, 0, 0.5) and q = (0.5, 0.5, 0.5) in the reciprocal axes of the cell that is given, where a distortion would double the primitive cell, the phonons are merely interpolated, so an instability there could be missed.", "The remaining notes are on the crystal's structure and ground state.", "r²SCAN puts the magnetic metals Cr, Fe and Co too low in energy beside many of their compounds, so one that has been made can seem unstable, most of all where that element is among its competing phases.", "r²SCAN can give a metal moments that are too large, or that the real one lacks, and can choose the wrong order."], "caution": "Some of these results are doubtful; see the notes after them.", "structure": {"cell": {"a": 2.838, "c": 14.507}, "sites": [["Co", "2g", 0, 0, 0.2054], ["Co", "2g", 0, 0, 0.4023], ["Cu", "1a", 0, 0, 0], ["Al", "1d", 0.5, 0.5, 0.5], ["Al", "2h", 0.5, 0.5, 0.1098], ["Al", "2h", 0.5, 0.5, 0.3047]], "relaxed_in": "r²SCAN", "starting_structure": "a calculated one from the Open Quantum Materials Database"}, "values": {"electron_phonon_coupling_lambda": null, "superconducting_temperature_K": null}, "ground_state": {"method": "r²SCAN", "program": "dft", "energy_above_hull_meV_per_atom": 5, "magnetic_order": "antiferromagnetic"}, "notes_on_the_results": {"notes": ["No value is given. The ground state has moments, which a run in PBEsol didn't keep, and this calculation is of the crystal without them.", "The run's numbers follow all the same. They may be far off.", "The DFT code relaxed the crystal again in r²SCAN, where its volume is 1.0% smaller. Linear response gave its harmonic phonons and their coupling to the electrons, on a mesh that stands for a supercell 11 Å wide. The electrons' smearing of 0.4 eV, with which the phonons were calculated, can hide a weak charge-density wave. For the sums over the Fermi surface, the phonons and their coupling were interpolated onto a much denser mesh.", "Coupling: λ = 0.08, with 0.31 states per eV per atom at r²SCAN's Fermi level. The phonons that couple have a logarithmic mean of 25.4 meV and a root mean square of 31.4 meV, so λ⟨ω²⟩ = 75 meV². That product goes inversely as the mass of the atoms that move, so it weighs light atoms most, and compares the strength of scattering only between crystals of like masses. The highest phonon is 52.4 meV.", "Phonons under 27.8 meV give half of λ. By wavevector, the 35% of the zone that couples most strongly gives half. The three lowest of the 30 branches give 22%. By the atoms that move, Co gives 0.03, Cu gives 0.01 and Al gives 0.03.", "Transition: the isotropic Eliashberg equations give none down to 0.1 K with an assumed repulsion of μ* = 0.13, or even 0.10.", "The coupling makes the electrons 1 + λ = 1.08 times as heavy, and with that their heat capacity over the temperature is γ = 7.80 mJ/(mol K²) per formula unit. The bands alone give a plasma energy of E = 3.7 eV and a Fermi speed of v = 0.45 × 10⁶ m/s, in the mean over directions. With no isotropic transition, no gap, penetration depth or coherence length is given.", "The remaining notes are on the crystal's structure and ground state.", "In its magnetic order, a distortion strains the crystal by up to 0.9%, which is averaged out in the structure that is given."]}, "run_times": {"this_property": ["r²SCAN single point, 2 runs (10 atoms): 7 s (72 k-points) and 13 s (784 k-points) on 4 vCPUs (Intel Xeon).", "r²SCAN relaxation (10 atoms, 324 k-points, 5 steps): 11 s on 4 vCPUs (Intel Xeon).", "r²SCAN DFPT electron–phonon coupling with its ground state, Boltzmann resistivity and Eliashberg equations (10 atoms, 432 k-points, 16-point q-mesh, 8,192-point fine k- and q-mesh): 19 min on 60 vCPUs (Intel Xeon).", "Together these used 19 vCPU-hours."]}}